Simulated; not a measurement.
{"pair": "C–Ag", "atomic_numbers": [6, 47], "series": ["Short-range repulsion between C and another atom", "Short-range repulsion between Ag and another atom"], "about": "The energy of two neutral atoms as they're pushed together, over that of the separate atoms in the same method. It sets how an ion scatters and slows in plasma etching, sputtering and implantation. Each value is that of the lowest electronic state found with the nuclei at rest. A real collision can be too fast to stay in that state, and can eject electrons, and in a solid the neighbours change the last few eV.", "method": "All-electron calculations in PySCF, spin-unrestricted, with scalar relativity (spin-free X2C), Gaussian nuclei, density fitting and no spin–orbit coupling. The basis is Dyall's uncontracted all-electron triple-zeta one, to which we added even-tempered diffuse functions, and d and f functions in its gaps. It has no counterpoise correction. Of the functionals, r²SCAN is the main one, and only ωB97M-V has a term for dispersion.", "search": "At each distance r²SCAN searched the spins and the numbers of filled σ, π, δ and φ orbitals, in the like double-zeta basis, with real orbitals and the symmetry C2v. It moved one electron at a time, tried the neighbouring distances' configurations and orbitals, and tried opposite spins on the two atoms. The other methods ranked up to twelve of its configurations within 2 eV of its lowest, in that basis. Its own lowest few and each of theirs were then run in the triple-zeta basis, where each method gives its lowest. They all start from r²SCAN's orbitals, so they can miss a state that it puts higher or lacks, as where Hartree–Fock would part the two spins further, or slide into another of the same symmetry. No solution's stability was tested, so one may be a saddle point, and too high. For each free atom, up to eight within 2 eV were run in every method. A d-block atom was also run from every high-spin filling of its s and d orbitals, and of their hybrids. Under about 100 eV, Hartree–Fock then made a like search of its own for the pair, and gives the lower of its two results. MP2 and CCSD(T) weren't run on that search's states.", "correlated_methods": "CCSD(T) is unrestricted MP2 in the triple-zeta basis, plus the difference between CCSD(T) and MP2 in the double-zeta one, without its highest empty orbitals. For the pair it's the lowest over the configurations that are lowest in r²SCAN, ωB97M-V or MP2. A run with an amplitude over 0.6 has broken down, and isn't counted, for the pair or for an atom. CCSD(T) also needs the same Hartree–Fock determinant in both bases. So under 100 eV it isn't given where a jump in the difference between their MP2 correlation energies suggests otherwise, as at about 0.2% of points. MP2 and CCSD(T) correlate the outer 35 of the 53 electrons, and are given only at distances where a gap still lies between those and the rest. In MP2 tests of four heavy pairs that freeze shallow shells, that raised the repulsion by up to 4% at 20 to 110 eV, and by up to 16% at a few eV.", "formulas": "ZBL, Kr–C and Molière aren't calculations of this pair. They're the general screened Coulomb formulas that simulators of sputtering and implantation use, with the last two on Firsov's screening length, as in SDTrimSP's manual (Mutzke et al., report IPP 2019-02).", "numerical_checks": "A sample of 89 pairs was searched again, about twice as widely. Atoms with open d shells are the hardest to search, and there is one such atom in 39 of those pairs, and two in 14. Of the sample's 1845 distances, the second search was over 0.05 eV lower at 5 (at worst by 0.08 eV, for Mg–La at 2.2 Å, or 4% of its energy of 2.11 eV), and the first at 4 (at worst by 0.12 eV, for Br–Zr at 2 Å, or 7.1% of its energy of -1.67 eV). At 24 test geometries of 12 pairs, a much finer grid, exact integrals on the same density, and dropping fewer nearly dependent functions each moved r²SCAN's repulsion by at most 0.004 eV, and at most 0.7%.", "lab_check": "This sort of pair hasn't been checked against measurements, which we have only for pairs of noble gases. Pairs of noble gases missed our check against 26 curves of 14 pairs, which were fitted to the scattering of fast beams between 1954 and 1974, and mostly come from one review (Leonas, Sov. Phys. Usp. 15, 266 (1973)). At the middles of those curves, from 0.4 to 78 eV, r²SCAN's closest approach is off by a mean 5.4% (the mark was 5%, the signed mean is +3.7% and the worst 13%), CCSD(T)'s by 5.4% and the ZBL formula's by 9.7%. In its changes between pairs, of a mean 0.61 Å, r²SCAN is off by 21% (the mark was a third), with the right sign in 219 of the 222 over 0.1 Å.", "free_atoms_in_r²SCAN": {"C": {"spin": 2, "highest_filled_level_eV": -6.57}, "Ag": {"spin": 1, "highest_filled_level_eV": -4.94}}, "energies_eV": [{"distance_Å": 0.15, "r²SCAN": 9286.6, "LDA": 9278.4, "PBE0": 9284.7, "ωB97M-V": 9286.7, "Hartree–Fock": 9289.0, "MP2": 9285.4, "CCSD(T)": 9285.9, "ZBL": 9457.6, "Kr–C": 9291.4, "Molière": 8916.2}, {"distance_Å": 0.2, "r²SCAN": 5467.7, "LDA": 5459.6, "PBE0": 5467.3, "ωB97M-V": 5469.0, "Hartree–Fock": 5475.1, "MP2": 5470.3, "CCSD(T)": 5471.1, "ZBL": 5443.5, "Kr–C": 5365.3, "Molière": 5190.5}, {"distance_Å": 0.25, "r²SCAN": 3436.9, "LDA": 3430.2, "PBE0": 3436.4, "ωB97M-V": 3437.8, "Hartree–Fock": 3442.0, "MP2": 3437.8, "CCSD(T)": 3438.4, "ZBL": 3402.2, "Kr–C": 3379.5, "Molière": 3325.7}, {"distance_Å": 0.3, "r²SCAN": 2248.8, "LDA": 2243.3, "PBE0": 2248.5, "ωB97M-V": 2249.5, "Hartree–Fock": 2252.3, "MP2": 2248.5, "CCSD(T)": 2249.1, "ZBL": 2247.4, "Kr–C": 2251.7, "Molière": 2273.8}, {"distance_Å": 0.35, "r²SCAN": 1532.0, "LDA": 1527.1, "PBE0": 1531.9, "ωB97M-V": 1532.8, "Hartree–Fock": 1534.7, "MP2": 1531.5, "CCSD(T)": 1531.9, "ZBL": 1546.6, "Kr–C": 1560.9, "Molière": 1627.5}, {"distance_Å": 0.4, "r²SCAN": 1085.4, "LDA": 1080.9, "PBE0": 1085.3, "ωB97M-V": 1086.3, "Hartree–Fock": 1087.8, "MP2": 1084.9, "CCSD(T)": 1085.3, "ZBL": 1098.8, "Kr–C": 1114.8, "Molière": 1204.2}, {"distance_Å": 0.45, "r²SCAN": 795.1, "LDA": 790.9, "PBE0": 795.1, "ωB97M-V": 796.1, "Hartree–Fock": 797.5, "MP2": 794.9, "CCSD(T)": 795.3, "ZBL": 801.1, "Kr–C": 815.3, "Molière": 913.0}, {"distance_Å": 0.5, "r²SCAN": 595.2, "LDA": 591.3, "PBE0": 595.3, "ωB97M-V": 596.2, "Hartree–Fock": 597.9, "MP2": 595.3, "CCSD(T)": 595.7, "ZBL": 596.6, "Kr–C": 608.0, "Molière": 705.0}, {"distance_Å": 0.6, "r²SCAN": 335.8, "LDA": 332.3, "PBE0": 335.6, "ωB97M-V": 336.3, "Hartree–Fock": 337.7, "MP2": 335.8, "CCSD(T)": 336.0, "ZBL": 348.0, "Kr–C": 354.5, "Molière": 437.0}, {"distance_Å": 0.7, "r²SCAN": 187.8, "LDA": 185.0, "PBE0": 187.6, "ωB97M-V": 188.0, "Hartree–Fock": 189.2, "MP2": 187.5, "CCSD(T)": 187.8, "ZBL": 213.8, "Kr–C": 217.2, "Molière": 280.6}, {"distance_Å": 0.8, "r²SCAN": 107.0, "LDA": 104.7, "PBE0": 107.0, "ωB97M-V": 107.2, "Hartree–Fock": 108.4, "MP2": 106.7, "CCSD(T)": 107.0, "ZBL": 136.5, "Kr–C": 138.3, "Molière": 184.5}, {"distance_Å": 0.9, "r²SCAN": 62.63, "LDA": 60.59, "PBE0": 62.68, "ωB97M-V": 62.78, "Hartree–Fock": 64.2, "MP2": 62.27, "CCSD(T)": 62.7, "ZBL": 89.73, "Kr–C": 90.69, "Molière": 123.4}, {"distance_Å": 1.0, "r²SCAN": 37.4, "LDA": 35.49, "PBE0": 37.53, "ωB97M-V": 37.59, "Hartree–Fock": 39.3, "MP2": 37.01, "CCSD(T)": 37.56, "ZBL": 60.41, "Kr–C": 60.88, "Molière": 83.66}, {"distance_Å": 1.1, "r²SCAN": 22.28, "LDA": 20.58, "PBE0": 22.62, "ωB97M-V": 22.68, "Hartree–Fock": 24.63, "MP2": 21.99, "CCSD(T)": 22.64, "ZBL": 41.49, "Kr–C": 41.62, "Molière": 57.28}, {"distance_Å": 1.2, "r²SCAN": 12.94, "LDA": 11.4, "PBE0": 13.32, "ωB97M-V": 13.51, "Hartree–Fock": 15.61, "MP2": 12.7, "CCSD(T)": 13.42, "ZBL": 28.98, "Kr–C": 28.87, "Molière": 39.55}, {"distance_Å": 1.3, "r²SCAN": 7.042, "LDA": 5.642, "PBE0": 7.451, "ωB97M-V": 7.685, "Hartree–Fock": 9.892, "MP2": 6.835, "CCSD(T)": 7.579, "ZBL": 20.56, "Kr–C": 20.26, "Molière": 27.5}, {"distance_Å": 1.4, "r²SCAN": 3.312, "LDA": 2.03, "PBE0": 3.732, "ωB97M-V": 3.993, "Hartree–Fock": 6.172, "MP2": 3.187, "CCSD(T)": 3.882, "ZBL": 14.78, "Kr–C": 14.34, "Molière": 19.24}, {"distance_Å": 1.5, "r²SCAN": 0.978, "LDA": -0.193, "PBE0": 1.386, "ωB97M-V": 1.65, "Hartree–Fock": 3.674, "MP2": 0.986, "CCSD(T)": 1.535, "ZBL": 10.77, "Kr–C": 10.23, "Molière": 13.53}, {"distance_Å": 1.6, "r²SCAN": -0.449, "LDA": -1.51, "PBE0": -0.072, "ωB97M-V": 0.171, "Hartree–Fock": 1.942, "MP2": -0.193, "CCSD(T)": 0.092, "ZBL": 7.935, "Kr–C": 7.347, "Molière": 9.552}, {"distance_Å": 1.8, "r²SCAN": -1.742, "LDA": -2.583, "PBE0": -1.444, "ωB97M-V": -1.28, "Hartree–Fock": -0.023, "MP2": -1.386, "CCSD(T)": -1.234, "ZBL": 4.45, "Kr–C": 3.843, "Molière": 4.818}], "closest_approach": {"about": "The turning point of a head-on collision with that energy in the centre-of-mass frame, by interpolating each method's energies.", "values": [{"energy_eV": 1, "distance_Å": {"r²SCAN": 1.499, "LDA": 1.44, "PBE0": 1.522, "ωB97M-V": 1.538, "Hartree–Fock": 1.655, "MP2": 1.499, "CCSD(T)": 1.531, "ZBL": 2.383, "Kr–C": 2.23, "Molière": 2.273}, "formulas'_errors_in_%_of_r²SCAN's_distance": {"ZBL": 59.0, "Kr–C": 48.8, "Molière": 51.6}, "of_the_methods_but_Hartree–Fock": {"spread_in_%_of_r²SCAN's_distance": 6.5, "against_ZBL": "all stop the atoms closer together"}}, {"energy_eV": 3, "distance_Å": {"r²SCAN": 1.411, "LDA": 1.368, "PBE0": 1.427, "ωB97M-V": 1.437, "Hartree–Fock": 1.537, "MP2": 1.407, "CCSD(T)": 1.432, "ZBL": 1.944, "Kr–C": 1.878, "Molière": 1.941}, "formulas'_errors_in_%_of_r²SCAN's_distance": {"ZBL": 37.8, "Kr–C": 33.1, "Molière": 37.5}, "of_the_methods_but_Hartree–Fock": {"spread_in_%_of_r²SCAN's_distance": 4.9, "against_ZBL": "all stop the atoms closer together"}}, {"energy_eV": 10, "distance_Å": {"r²SCAN": 1.244, "LDA": 1.22, "PBE0": 1.251, "ωB97M-V": 1.255, "Hartree–Fock": 1.298, "MP2": 1.24, "CCSD(T)": 1.253, "ZBL": 1.524, "Kr–C": 1.507, "Molière": 1.587}, "formulas'_errors_in_%_of_r²SCAN's_distance": {"ZBL": 22.5, "Kr–C": 21.1, "Molière": 27.5}, "of_the_methods_but_Hartree–Fock": {"spread_in_%_of_r²SCAN's_distance": 2.8, "against_ZBL": "all stop the atoms closer together"}}, {"energy_eV": 30, "distance_Å": {"r²SCAN": 1.043, "LDA": 1.031, "PBE0": 1.044, "ωB97M-V": 1.045, "Hartree–Fock": 1.057, "MP2": 1.041, "CCSD(T)": 1.044, "ZBL": 1.19, "Kr–C": 1.189, "Molière": 1.276}, "formulas'_errors_in_%_of_r²SCAN's_distance": {"ZBL": 14.1, "Kr–C": 14.0, "Molière": 22.3}, "of_the_methods_but_Hartree–Fock": {"spread_in_%_of_r²SCAN's_distance": 1.3, "against_ZBL": "all stop the atoms closer together"}}, {"energy_eV": 100, "distance_Å": {"r²SCAN": 0.812, "LDA": 0.808, "PBE0": 0.812, "ωB97M-V": 0.813, "Hartree–Fock": 0.815, "MP2": 0.812, "CCSD(T)": 0.812, "ZBL": 0.874, "Kr–C": 0.876, "Molière": 0.954}, "formulas'_errors_in_%_of_r²SCAN's_distance": {"ZBL": 7.5, "Kr–C": 7.9, "Molière": 17.4}, "of_the_methods_but_Hartree–Fock": {"spread_in_%_of_r²SCAN's_distance": 0.5, "against_ZBL": "all stop the atoms closer together"}}, {"energy_eV": 300, "distance_Å": {"r²SCAN": 0.62, "LDA": 0.618, "PBE0": 0.619, "ωB97M-V": 0.62, "Hartree–Fock": 0.621, "MP2": 0.619, "CCSD(T)": 0.62, "ZBL": 0.63, "Kr–C": 0.633, "Molière": 0.685}, "formulas'_errors_in_%_of_r²SCAN's_distance": {"ZBL": 1.6, "Kr–C": 2.2, "Molière": 10.5}, "of_the_methods_but_Hartree–Fock": {"spread_in_%_of_r²SCAN's_distance": 0.3, "against_ZBL": "all stop the atoms closer together"}}, {"energy_eV": 1000, "distance_Å": {"r²SCAN": 0.4127, "LDA": 0.412, "PBE0": 0.4127, "ωB97M-V": 0.4129, "Hartree–Fock": 0.4131, "MP2": 0.4127, "CCSD(T)": 0.4127, "ZBL": 0.4145, "Kr–C": 0.417, "Molière": 0.4331}, "formulas'_errors_in_%_of_r²SCAN's_distance": {"ZBL": 0.4, "Kr–C": 1.0, "Molière": 4.9}, "of_the_methods_but_Hartree–Fock": {"spread_in_%_of_r²SCAN's_distance": 0.2, "against_ZBL": "all stop the atoms closer together"}}, {"energy_eV": 3000, "distance_Å": {"r²SCAN": 0.2656, "LDA": 0.2653, "PBE0": 0.2655, "ωB97M-V": 0.2656, "Hartree–Fock": 0.2657, "MP2": 0.2656, "CCSD(T)": 0.2656, "ZBL": 0.2646, "Kr–C": 0.2641, "Molière": 0.2629}, "formulas'_errors_in_%_of_r²SCAN's_distance": {"ZBL": -0.4, "Kr–C": -0.6, "Molière": -1.0}, "of_the_methods_but_Hartree–Fock": {"spread_in_%_of_r²SCAN's_distance": 0.1, "against_ZBL": "all stop the atoms farther apart"}}]}, "momentum_transfer_cross_section": {"about": "The classical scattering integral of 1 − cos θ over the impact area, at that energy in the centre-of-mass frame, by our own quadrature. A calculated curve counts only where it's positive, so the pair's attraction is left out. The nuclear stopping is the energy that the moving atom loses to one at rest, integrated over the impact area, and so is that area times half its loss in a head-on collision. It's for the elements' mean masses, and leaves out electronic stopping.", "values": [{"energy_eV": 100, "area_Å²": {"r²SCAN": 2.45, "LDA": 2.42, "PBE0": 2.45, "ωB97M-V": 2.45, "Hartree–Fock": 2.46, "MP2": 2.44, "CCSD(T)": 2.45, "ZBL": 2.92, "Kr–C": 2.94, "Molière": 3.46}, "formulas'_errors_in_%_of_r²SCAN's_area": {"ZBL": 19.3, "Kr–C": 20.1, "Molière": 41.2}, "nuclear_stopping": {"C on Ag": {"energy_in_the_laboratory_eV": 111, "eV_Å²": {"r²SCAN": 49.1, "ZBL": 58.5}}, "Ag on C": {"energy_in_the_laboratory_eV": 998, "eV_Å²": {"r²SCAN": 441.0, "ZBL": 526.0}}}}, {"energy_eV": 300, "area_Å²": {"r²SCAN": 1.47, "LDA": 1.46, "PBE0": 1.47, "ωB97M-V": 1.47, "Hartree–Fock": 1.47, "MP2": 1.47, "CCSD(T)": 1.47, "ZBL": 1.58, "Kr–C": 1.59, "Molière": 1.89}, "formulas'_errors_in_%_of_r²SCAN's_area": {"ZBL": 7.6, "Kr–C": 8.7, "Molière": 28.8}, "nuclear_stopping": {"C on Ag": {"energy_in_the_laboratory_eV": 333, "eV_Å²": {"r²SCAN": 88.2, "ZBL": 94.9}}, "Ag on C": {"energy_in_the_laboratory_eV": 2994, "eV_Å²": {"r²SCAN": 792.0, "ZBL": 852.0}}}}, {"energy_eV": 1000, "area_Å²": {"r²SCAN": 0.72, "LDA": 0.717, "PBE0": 0.72, "ωB97M-V": 0.72, "Hartree–Fock": 0.721, "MP2": 0.72, "CCSD(T)": 0.72, "ZBL": 0.721, "Kr–C": 0.731, "Molière": 0.824}, "formulas'_errors_in_%_of_r²SCAN's_area": {"ZBL": 0.2, "Kr–C": 1.5, "Molière": 14.4}, "nuclear_stopping": {"C on Ag": {"energy_in_the_laboratory_eV": 1111, "eV_Å²": {"r²SCAN": 144.0, "ZBL": 145.0}}, "Ag on C": {"energy_in_the_laboratory_eV": 9981, "eV_Å²": {"r²SCAN": 1300.0, "ZBL": 1300.0}}}}, {"energy_eV": 3000, "area_Å²": {"r²SCAN": 0.315, "LDA": 0.314, "PBE0": 0.315, "ωB97M-V": 0.315, "Hartree–Fock": 0.315, "MP2": 0.315, "CCSD(T)": 0.315, "ZBL": 0.314, "Kr–C": 0.316, "Molière": 0.327}, "formulas'_errors_in_%_of_r²SCAN's_area": {"ZBL": -0.2, "Kr–C": 0.3, "Molière": 4.0}, "nuclear_stopping": {"C on Ag": {"energy_in_the_laboratory_eV": 3334, "eV_Å²": {"r²SCAN": 189.0, "ZBL": 189.0}}, "Ag on C": {"energy_in_the_laboratory_eV": 29942, "eV_Å²": {"r²SCAN": 1700.0, "ZBL": 1700.0}}}}]}, "electronic_states": {"about": "In r²SCAN. The screening is the energy as a share of the bare nuclei's repulsion. The spin is the excess of electrons with one spin over those with the other, or 2S. Where S² is well over S(S + 1), the determinant mixes several spin states, and its spin needn't be the true ground state's. Other methods' spins are given where their lowest configuration's differs. A dipole is positive if the second atom's end is. The next configuration's energy is over the lowest's, and is given only where one that was run lies within 1 eV. It has to differ in its numbers of σ, π, δ or φ electrons, or of doubly filled orbitals.", "values": [{"distance_Å": 0.15, "screening": 0.343, "electrons": "22 σ, 23 π, 8 δ", "spin": 1, "S²": 0.76, "highest_filled_level_eV": -6.0, "dipole_D": -0.35, "starts_tried": 5}, {"distance_Å": 0.2, "screening": 0.269, "electrons": "23 σ, 22 π, 8 δ", "spin": 3, "S²": 3.75, "highest_filled_level_eV": -5.44, "dipole_D": 0.13, "starts_tried": 11}, {"distance_Å": 0.25, "screening": 0.212, "electrons": "23 σ, 22 π, 8 δ", "spin": 3, "S²": 3.75, "highest_filled_level_eV": -5.5, "dipole_D": 0.29, "starts_tried": 11}, {"distance_Å": 0.3, "screening": 0.166, "electrons": "23 σ, 22 π, 8 δ", "spin": 3, "S²": 3.75, "highest_filled_level_eV": -5.49, "dipole_D": 0.22, "starts_tried": 11}, {"distance_Å": 0.35, "screening": 0.132, "electrons": "23 σ, 22 π, 8 δ", "spin": 3, "S²": 3.75, "highest_filled_level_eV": -5.15, "dipole_D": -0.09, "starts_tried": 11}, {"distance_Å": 0.4, "screening": 0.107, "electrons": "23 σ, 22 π, 8 δ", "spin": 3, "S²": 3.76, "highest_filled_level_eV": -4.86, "dipole_D": -0.6, "next_configuration_eV": 0.77, "starts_tried": 10}, {"distance_Å": 0.45, "screening": 0.0881, "electrons": "23 σ, 22 π, 8 δ", "spin": 3, "S²": 3.76, "highest_filled_level_eV": -4.76, "dipole_D": -1.38, "next_configuration_eV": 0.95, "starts_tried": 11}, {"distance_Å": 0.5, "screening": 0.0733, "electrons": "23 σ, 22 π, 8 δ", "spin": 3, "S²": 3.76, "highest_filled_level_eV": -5.29, "dipole_D": -1.93, "starts_tried": 11}, {"distance_Å": 0.6, "screening": 0.0496, "electrons": "24 σ, 21 π, 8 δ", "spin": 1, "S²": 0.76, "highest_filled_level_eV": -4.45, "dipole_D": -3.6, "spin_in_other_methods": {"Hartree–Fock": 3}, "next_configuration_eV": 0.18, "starts_tried": 12}, {"distance_Å": 0.7, "screening": 0.0324, "electrons": "24 σ, 21 π, 8 δ", "spin": 1, "S²": 0.76, "highest_filled_level_eV": -4.28, "dipole_D": -3.05, "spin_in_other_methods": {"Hartree–Fock": 3}, "next_configuration_eV": 0.36, "starts_tried": 10}, {"distance_Å": 0.8, "screening": 0.0211, "electrons": "24 σ, 21 π, 8 δ", "spin": 1, "S²": 0.76, "highest_filled_level_eV": -4.32, "dipole_D": -2.73, "spin_in_other_methods": {"Hartree–Fock": 3}, "next_configuration_eV": 0.29, "starts_tried": 9}, {"distance_Å": 0.9, "screening": 0.0139, "electrons": "24 σ, 21 π, 8 δ", "spin": 1, "S²": 0.76, "highest_filled_level_eV": -4.46, "dipole_D": -2.31, "spin_in_other_methods": {"Hartree–Fock": 3}, "next_configuration_eV": 0.15, "starts_tried": 9}, {"distance_Å": 1.0, "screening": 0.00921, "electrons": "23 σ, 22 π, 8 δ", "spin": 3, "S²": 3.75, "highest_filled_level_eV": -4.84, "dipole_D": -0.02, "spin_in_other_methods": {"LDA": 1, "PBE0": 1, "ωB97M-V": 1, "MP2": 1, "CCSD(T)": 1}, "next_configuration_eV": 0.01, "starts_tried": 10}, {"distance_Å": 1.1, "screening": 0.00604, "electrons": "23 σ, 22 π, 8 δ", "spin": 3, "S²": 3.76, "highest_filled_level_eV": -4.95, "dipole_D": 0.42, "spin_in_other_methods": {"LDA": 1, "ωB97M-V": 1, "MP2": 1, "CCSD(T)": 1}, "next_configuration_eV": 0.13, "starts_tried": 11}, {"distance_Å": 1.2, "screening": 0.00382, "electrons": "23 σ, 22 π, 8 δ", "spin": 3, "S²": 3.76, "highest_filled_level_eV": -5.06, "dipole_D": 0.9, "spin_in_other_methods": {"LDA": 1, "MP2": 1, "CCSD(T)": 1}, "next_configuration_eV": 0.21, "starts_tried": 11}, {"distance_Å": 1.3, "screening": 0.00225, "electrons": "23 σ, 22 π, 8 δ", "spin": 3, "S²": 3.76, "highest_filled_level_eV": -5.14, "dipole_D": 1.37, "spin_in_other_methods": {"LDA": 1, "MP2": 1, "CCSD(T)": 1}, "next_configuration_eV": 0.25, "starts_tried": 12}, {"distance_Å": 1.4, "screening": 0.00114, "electrons": "23 σ, 22 π, 8 δ", "spin": 3, "S²": 3.76, "highest_filled_level_eV": -5.19, "dipole_D": 1.82, "spin_in_other_methods": {"LDA": 1, "MP2": 1, "CCSD(T)": 1}, "next_configuration_eV": 0.25, "starts_tried": 13}, {"distance_Å": 1.5, "screening": 0.000361, "electrons": "23 σ, 22 π, 8 δ", "spin": 3, "S²": 3.77, "highest_filled_level_eV": -5.21, "dipole_D": 2.24, "spin_in_other_methods": {"LDA": 1, "MP2": 1, "CCSD(T)": 1}, "next_configuration_eV": 0.25, "starts_tried": 14}, {"distance_Å": 1.6, "screening": -0.000177, "electrons": "23 σ, 22 π, 8 δ", "spin": 3, "S²": 3.77, "highest_filled_level_eV": -5.2, "dipole_D": 2.62, "spin_in_other_methods": {"LDA": 1, "MP2": 1, "CCSD(T)": 1}, "next_configuration_eV": 0.25, "starts_tried": 14}, {"distance_Å": 1.8, "screening": -0.000772, "electrons": "23 σ, 22 π, 8 δ", "spin": 3, "S²": 3.77, "highest_filled_level_eV": -5.15, "dipole_D": 3.23, "spin_in_other_methods": {"LDA": 1}, "next_configuration_eV": 0.26, "starts_tried": 13}]}, "convergence_with_the_basis": [{"distance_Å": 0.25, "r²SCAN_eV": {"double_zeta": 3445.1, "triple_zeta": 3436.9, "quadruple_zeta": 3435.8}, "triple_over_quadruple_in_%": 0.0}, {"distance_Å": 0.6, "r²SCAN_eV": {"double_zeta": 340.1, "triple_zeta": 335.8, "quadruple_zeta": 335.1}, "triple_over_quadruple_in_%": 0.2}, {"distance_Å": 1.1, "r²SCAN_eV": {"double_zeta": 23.27, "triple_zeta": 22.28, "quadruple_zeta": 22.15}, "triple_over_quadruple_in_%": 0.6}, {"distance_Å": 1.4, "r²SCAN_eV": {"double_zeta": 3.57, "triple_zeta": 3.312, "quadruple_zeta": 3.278}, "triple_over_quadruple_in_%": 1.0}], "against_VASP": {"about": "How close VASP's PAW files can come. These are other runs than those above: r²SCAN without spin and with Fermi smearing of 0.3 eV, for the pair and its atoms, so that both codes treat spin and occupations alike. The values are free energies. VASP had its PBE-made files, a cubic box of 11 Å and the stated cutoff. Its error is against PySCF with all electrons, and includes those of its frozen cores, its overlapping spheres, its cutoff and its box, and that of PySCF's basis. The box's reached 3.5% in tests with Cs, at 3 eV. VASP's error is given as a percentage only where the all-electron repulsion is over 3 eV. A null is a run that didn't converge or finish, as VASP's may not where its spheres overlap far.", "values": [{"distance_Å": 0.7, "all_electrons_eV": 186.5, "VASP_eV": {"C and Ag at 400 eV": 153.9, "C and Ag_pv at 400 eV": 204.7, "C_h_GW and Ag_sv_GW at 900 eV": 161.6}, "error_in_%": {"C and Ag at 400 eV": -17.5, "C and Ag_pv at 400 eV": 9.8, "C_h_GW and Ag_sv_GW at 900 eV": -13.4}}, {"distance_Å": 0.8, "all_electrons_eV": 105.7, "VASP_eV": {"C and Ag at 400 eV": 98.28, "C and Ag_pv at 400 eV": 120.8, "C_h_GW and Ag_sv_GW at 900 eV": 96.14}, "error_in_%": {"C and Ag at 400 eV": -7.1, "C and Ag_pv at 400 eV": 14.2, "C_h_GW and Ag_sv_GW at 900 eV": -9.1}}, {"distance_Å": 0.9, "all_electrons_eV": 61.32, "VASP_eV": {"C and Ag at 400 eV": 62.6, "C and Ag_pv at 400 eV": 71.04, "C_h_GW and Ag_sv_GW at 900 eV": 58.6}, "error_in_%": {"C and Ag at 400 eV": 2.1, "C and Ag_pv at 400 eV": 15.9, "C_h_GW and Ag_sv_GW at 900 eV": -4.4}}, {"distance_Å": 1.0, "all_electrons_eV": 36.06, "VASP_eV": {"C and Ag at 400 eV": 39.05, "C and Ag_pv at 400 eV": 41.65, "C_h_GW and Ag_sv_GW at 900 eV": 35.65}, "error_in_%": {"C and Ag at 400 eV": 8.3, "C and Ag_pv at 400 eV": 15.5, "C_h_GW and Ag_sv_GW at 900 eV": -1.1}}, {"distance_Å": 1.1, "all_electrons_eV": 21.07, "VASP_eV": {"C and Ag at 400 eV": 23.56, "C and Ag_pv at 400 eV": 24.03, "C_h_GW and Ag_sv_GW at 900 eV": 21.13}, "error_in_%": {"C and Ag at 400 eV": 11.8, "C and Ag_pv at 400 eV": 14.1, "C_h_GW and Ag_sv_GW at 900 eV": 0.3}}, {"distance_Å": 1.2, "all_electrons_eV": 11.82, "VASP_eV": {"C and Ag at 400 eV": 13.38, "C and Ag_pv at 400 eV": 13.28, "C_h_GW and Ag_sv_GW at 900 eV": 11.89}, "error_in_%": {"C and Ag at 400 eV": 13.2, "C and Ag_pv at 400 eV": 12.3, "C_h_GW and Ag_sv_GW at 900 eV": 0.6}}, {"distance_Å": 1.3, "all_electrons_eV": 5.997, "VASP_eV": {"C and Ag at 400 eV": 6.802, "C and Ag_pv at 400 eV": 6.66, "C_h_GW and Ag_sv_GW at 900 eV": 6.023}, "error_in_%": {"C and Ag at 400 eV": 13.4, "C and Ag_pv at 400 eV": 11.1, "C_h_GW and Ag_sv_GW at 900 eV": 0.4}}, {"distance_Å": 1.4, "all_electrons_eV": 2.324, "VASP_eV": {"C and Ag at 400 eV": 2.676, "C and Ag_pv at 400 eV": 2.603, "C_h_GW and Ag_sv_GW at 900 eV": 2.33}}, {"distance_Å": 1.5, "all_electrons_eV": 0.044, "VASP_eV": {"C and Ag at 400 eV": 0.177, "C and Ag_pv at 400 eV": 0.15, "C_h_GW and Ag_sv_GW at 900 eV": 0.041}}, {"distance_Å": 1.6, "all_electrons_eV": -1.327, "VASP_eV": {"C and Ag at 400 eV": -1.288, "C and Ag_pv at 400 eV": -1.293, "C_h_GW and Ag_sv_GW at 900 eV": -1.332}}, {"distance_Å": 1.8, "all_electrons_eV": -2.498, "VASP_eV": {"C and Ag at 400 eV": -2.509, "C and Ag_pv at 400 eV": -2.497, "C_h_GW and Ag_sv_GW at 900 eV": -2.501}}, {"distance_Å": 2.0, "all_electrons_eV": -2.639, "VASP_eV": {"C and Ag at 400 eV": -2.649, "C and Ag_pv at 400 eV": -2.637, "C_h_GW and Ag_sv_GW at 900 eV": -2.64}}]}, "run_times": ["a free atom's levels in PySCF, in r²SCAN and then Hartree–Fock, to choose its frozen core, 2 runs (1 atoms): 2 to 4 s each on 16 vCPUs (AMD EPYC).", "all-electron runs of a free atom in PySCF: a search of its configurations in r²SCAN, and then LDA, PBE0, ωB97M-V, Hartree–Fock, MP2 and CCSD(T), 2 runs (1 atoms): 6 to 162 s each on 16 vCPUs (AMD EPYC).", "all-electron runs of the pair at each distance in PySCF: a search of its configurations in r²SCAN, and then LDA, PBE0, ωB97M-V, Hartree–Fock, MP2 and CCSD(T) (2 atoms): 1,291 s on 32 vCPUs (AMD EPYC).", "a search of the pair's configurations, in all-electron Hartree–Fock in PySCF (2 atoms): 244 s on 16 vCPUs (AMD EPYC).", "all-electron runs of a free atom in PySCF, from each high-spin filling of its s and d orbitals: r²SCAN, LDA, PBE0, ωB97M-V, Hartree–Fock, MP2 and CCSD(T) (1 atoms): 77 s on 16 vCPUs (AMD EPYC).", "all-electron r²SCAN single points without spin in PySCF, of the pair and its atoms (2 atoms): 68 s on 16 vCPUs (AMD EPYC)."]}